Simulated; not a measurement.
{"formula": "Gd2B5", "space_group": "P2_1/c", "property": "plasma frequency and Fermi velocity", "method": {"name": "r²SCAN", "program": "The DFT code and BoltzTraP2 26.3.1", "known_error": "In our tests on 28 metals, its plasma frequencies missed the measured ones by 13% in the median and were mostly too high, most of all in the magnets Fe and FeSn, at 1.7 and 2.6 times the measured."}, "notes": ["BoltzTraP2 interpolated the bands from 455 irreducible k-points. The sums over the Fermi surface are at 300 K, without spin–orbit coupling. The plasma frequency is Drude's, unscreened. All electrons are taken to have one mean free path λ, which isn't calculated. Correlations that make electrons heavier are left out.", "These are the figures of the magnetic order that is given, and can change much with that order.", "The remaining notes are on the crystal's structure and ground state.", "r²SCAN can choose the wrong magnetic order in a metal."], "structure": {"cell": {"a": 7.126, "b": 7.163, "c": 7.178, "beta": 102.23}, "sites": [["Gd", "4e", 0.2317, 0.191, 0.1301], ["Gd", "4e", 0.2399, 0.6844, 0.2569], ["B", "4e", 0.0775, 0.5069, 0.9298], ["B", "4e", 0.3157, 0.5016, 0.9623], ["B", "4e", 0.4971, 0.1728, 0.4603], ["B", "4e", 0.4972, 0.5386, 0.8266], ["B", "4e", 0.4996, 0.5901, 0.5902]], "relaxed_in": "r²SCAN", "starting_structure": "a measured one from the Crystallography Open Database"}, "values": {"plasma_frequency_eV": 1.46, "rms_fermi_velocity_1e5_m_per_s": 2.49, "resistivity_times_mean_free_path_1e-16_ohm_m2": 62.3, "lowest_plasma_frequency_eV": 1.29, "highest_plasma_frequency_eV": 1.6, "resistivity_times_mean_free_path_along_best_axis_1e-16_ohm_m2": 52.7, "resistivity_times_mean_free_path_along_worst_axis_1e-16_ohm_m2": 75.3}, "ground_state": {"method": "r²SCAN", "program": "dft", "energy_above_hull_meV_per_atom": 0, "magnetic_order": "antiferromagnetic"}, "notes_on_the_results": {"notes": ["The plasma frequency is 1.60 eV at 16° from [10−1], 1.46 at 17° from [101] and 1.29 along b, with a root mean square of 1.46. On their own k-mesh, these sums have 0.17 states per eV and atom at the Fermi level.", "The resistivity times λ is 52.7 × 10⁻¹⁶ Ω m² along [10−1], 62.9 along [101] and 75.3 along b, with a harmonic mean of 62.3."]}, "run_times": {"this_property": ["r²SCAN single point with band energies, 6 runs (28 atoms, 240 k-points, spin-polarised): from 2.2 min (bands at 73 k-points) to 5.6 min (bands at 320 k-points) on 16 vCPUs (AMD EPYC), summing to 22 min.", "BoltzTraP2, band interpolation and Boltzmann transport, 3 runs (28 atoms, 14 bands): from 3 s (73 irreducible k-points) to 4 s (175 irreducible k-points) on 4 vCPUs (AMD EPYC), summing to 10 s.", "Together these used 5.9 vCPU-hours."]}}